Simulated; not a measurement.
{"formula": "Rb2Mo9S11", "space_group": "R-3c", "property": "electric field gradients and quadrupole couplings", "method": {"name": "r²SCAN", "program": "dft", "known_error": "In our tests on 74 crystals, 83 quadrupole couplings of various elements lay typically 10% from the measured ones, and within 25% four times in five, though small ones can be far off."}, "notes": ["The gradients are for atoms at rest. Vzz is the tensor's principal value of largest size. A coupling is the size of eQVzz/h, for the isotope's tabulated quadrupole moment Q (Stone, IAEA, INDC(NDS)-0833, 2021). A site's number counts its element's sites in the structure's order."], "structure": {"cell": {"a": 9.438, "c": 36.002}, "sites": [["Rb", "12c", 0, 0, 0.0506], ["Mo", "18e", 0.1649, 0, 0.25], ["Mo", "36f", 0.0082, 0.1646, 0.8127], ["S", "12c", 0, 0, 0.1361], ["S", "18e", 0.6981, 0, 0.25], ["S", "36f", 0.0232, 0.3743, 0.8587]], "relaxed_in": "r²SCAN", "starting_structure": "a measured one from the Crystallography Open Database"}, "values": {"sites": {"Rb": {"Vzz_1e21_V_per_m2": 1.9, "asymmetry": 0.0, "Vzz_axis": "along c (towards a neighbouring S)", "isotope": "87Rb", "quadrupole_coupling_size_MHz": 6.13, "highest_NQR_line_MHz": 3.07}, "Mo1": {"Vzz_1e21_V_per_m2": -7.27, "asymmetry": 0.58, "isotope": "95Mo", "quadrupole_coupling_size_MHz": 3.86, "highest_NQR_line_MHz": 1.1}, "Mo2": {"Vzz_1e21_V_per_m2": -2.7, "asymmetry": 0.19, "isotope": "95Mo", "quadrupole_coupling_size_MHz": 1.43, "highest_NQR_line_MHz": 0.427}, "S1": {"Vzz_1e21_V_per_m2": -1.33, "asymmetry": 0.0, "isotope": "33S", "quadrupole_coupling_size_MHz": 2.23, "highest_NQR_line_MHz": 1.11}, "S2": {"Vzz_1e21_V_per_m2": 1.4, "asymmetry": 0.05, "isotope": "33S", "quadrupole_coupling_size_MHz": 2.34, "highest_NQR_line_MHz": 1.17}, "S3": {"Vzz_1e21_V_per_m2": 4.24, "asymmetry": 0.61, "isotope": "33S", "quadrupole_coupling_size_MHz": 7.11, "highest_NQR_line_MHz": 3.77}}}, "ground_state": {"method": "r²SCAN", "program": "dft", "energy_above_hull_meV_per_atom": 20, "magnetic_order": "none"}, "notes_on_the_results": {"notes": ["At Mo1, Mo2, S1, S2 and S3, a coarser mesh of k-points may change the gradient by up to a quarter, or by 0.04 × 10²¹ V/m² where it is small.", "The remaining notes are on the crystal's structure and ground state.", "The ground state's Fermi level lies about 0.4 eV below a gap of about 0.4 eV, with 4 holes between them for every 44 atoms."]}, "run_times": {"this_property": ["r²SCAN single point with electric field gradients, 2 runs (44 atoms): 23 s (108 k-points) and 40 s (196 k-points) on 16 vCPUs (AMD EPYC)."]}}